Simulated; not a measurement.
{"formula": "Ca2Au3Ga2", "space_group": "C2/m", "property": "plasma frequency and Fermi velocity", "method": {"name": "r²SCAN", "program": "The DFT code and BoltzTraP2 26.3.1", "known_error": "In our tests on 28 metals, its plasma frequencies missed the measured ones by 13% in the median and were mostly too high, most of all in the magnets Fe and FeSn, at 1.7 and 2.6 times the measured."}, "notes": ["BoltzTraP2 interpolated the bands from 1016 irreducible k-points. The sums over the Fermi surface are at 300 K, without spin–orbit coupling. The plasma frequency is Drude's, unscreened. All electrons are taken to have one mean free path λ, which isn't calculated. Correlations that make electrons heavier are left out."], "values": {"plasma_frequency_eV": 4.57, "rms_fermi_velocity_1e5_m_per_s": 6.08, "resistivity_times_mean_free_path_1e-16_ohm_m2": 15.7, "lowest_plasma_frequency_eV": 3.28, "highest_plasma_frequency_eV": 5.48, "resistivity_times_mean_free_path_along_best_axis_1e-16_ohm_m2": 11.4, "resistivity_times_mean_free_path_along_worst_axis_1e-16_ohm_m2": 29.0}, "structure": {"cell": {"a": 10.923, "b": 4.091, "c": 7.25, "beta": 115.61}, "sites": [["Ca", "4i", 0.3709, 0, 0.2343], ["Au", "2a", 0, 0, 0], ["Au", "4i", 0.1162, 0, 0.4378], ["Ga", "4i", 0.3452, 0, 0.7727]], "relaxed_in": "r²SCAN", "starting_structure": "a calculated one from the Alexandria database"}, "ground_state": {"method": "r²SCAN", "program": "dft", "energy_above_hull_meV_per_atom": 89, "magnetic_order": "none"}, "notes_on_the_results": {"notes": ["The plasma frequency is 5.48 eV along b, 4.67 at 24° from the normal to the ab plane and 3.28 along [10−1], with a root mean square of 4.57. On their own k-mesh, these sums have 0.45 states per eV and atom at the Fermi level.", "The resistivity times λ is 11.4 × 10⁻¹⁶ Ω m² along b, 14.5 at 20° from [101] and 29.0 at 5° from [10−1], with a harmonic mean of 15.7.", "The remaining notes are on the crystal's structure and ground state.", "Another structure of this formula, one from Alexandria in space group Cmcm, lies 72 meV per atom below the crystal."]}, "run_times": {"this_property": ["r²SCAN single point with band energies, 5 runs (7 atoms, 300 k-points): from 8 s (bands at 144 k-points) to 32 s (bands at 1,016 k-points) on 16 vCPUs (Intel Xeon), summing to 92 s.", "BoltzTraP2, band interpolation and Boltzmann transport, 3 runs (7 atoms, 5 bands): from 5 s (144 irreducible k-points) to 7 s (1,016 irreducible k-points) on 4 vCPUs (AMD EPYC), summing to 18 s.", "Together these used 26 vCPU-minutes."]}}